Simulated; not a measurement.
{"formula": "NaNd(SO4)2", "space_group": "P-1", "property": "band gap under pressure", "method": {"name": "r²SCAN, from cells of slightly less and more volume with the shape and atoms relaxed, at 0 K", "program": "our DFT code", "known_error": "In our tests of r²SCAN on nine mostly stiff crystals without moments, the gap's dE/d ln V was on average 1.0 eV from the measured one and its dE/dP 7 meV per GPa, though a soft crystal's error per GPa can be many times that; none of those tests used our PAW files with 4f in the core."}, "notes": ["With 4f held in the core, the band edges are those of the other electrons, and the real crystal may have a 4f level between them.", "The remaining notes are on the crystal's structure and ground state.", "Nd is calculated as trivalent, with its 4f electrons held in the core, so their moment and levels are left out. Its PAW file is pslibrary's, regenerated with an added f projector that was set by agreement with VASP.", "The gap in r²SCAN is usually too narrow, but the 4f levels that are left out, above all Pr's and Tb's, can really lie inside a wide gap, and make the real one narrower still."], "values": {"gap_slope_with_pressure_meV_per_GPa": 53.4, "gap_slope_with_log_volume_eV": -3.35, "least_direct_gap_slope_with_log_volume_eV": -3.87, "hydrostatic_bulk_modulus_GPa": 62.8}, "structure": {"cell": {"a": 6.313, "b": 6.952, "c": 7.123, "alpha": 99.05, "beta": 96.35, "gamma": 90.7}, "sites": [["Na", "2i", 0.0595, 0.193, 0.2876], ["Nd", "2i", 0.3618, 0.6947, 0.2048], ["S", "2i", 0.1323, 0.3177, 0.7856], ["S", "2i", 0.4361, 0.7873, 0.7144], ["O", "2i", 0.0023, 0.1608, 0.8406], ["O", "2i", 0.0175, 0.5268, 0.2494], ["O", "2i", 0.247, 0.2458, 0.621], ["O", "2i", 0.2856, 0.7927, 0.5404], ["O", "2i", 0.3026, 0.393, 0.9445], ["O", "2i", 0.3115, 0.794, 0.879], ["O", "2i", 0.4108, 0.0446, 0.2535], ["O", "2i", 0.4399, 0.391, 0.3126]], "relaxed_in": "r²SCAN", "starting_structure": "a measured one from the Crystallography Open Database"}, "ground_state": {"method": "r²SCAN", "program": "our DFT code", "energy_above_hull_meV_per_atom": 0, "band_gap_eV": 6.31, "magnetic_order_without_4f_moments": "none"}, "notes_on_the_results": {"notes": ["With 2% less and more volume (steps of 0.02 in ln V), and the shape and atoms relaxed, the pressure changes by +1.28 and −1.23 GPa, which is a bulk modulus of 62.8 GPa. Each 1% of volume changes a by 0.24%, b by 0.31% and c by 0.48%, and the angles too.", "The r²SCAN gap changes by +65 meV when squeezed and by −69 meV when stretched, so dE/d ln V is −3.35 eV and dE/dP is 53.4 meV per GPa.", "The least direct gap changes by +76 meV when squeezed and by −78 meV when stretched, so its dE/d ln V is −3.87 eV and its dE/dP is 61.6 meV per GPa."]}, "run_times": {"this_property": ["Our DFT code, r²SCAN relaxation in a fixed cell, 11 runs (24 atoms, 144 k-points): from 31 s (4 steps) to 65 s (5 steps) on 16 vCPUs (AMD EPYC), summing to 8.8 min.", "Our DFT code, r²SCAN single point with band energies, 3 runs (24 atoms, 36 k-points): from 12 s (bands at 70 k-points) to 15 s (bands at 85 k-points) on 16 vCPUs (AMD EPYC), summing to 41 s.", "Together these used 2.5 vCPU-hours."]}}